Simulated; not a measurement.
{"formula": "Ba3Hf2S7", "space_group": "I4/mmm", "property": "refractive index and optical absorption", "method": {"name": "r²SCAN+rVV10 by independent particles, moved to HSE06's gap, without excitons, local fields, phonons or spin–orbit coupling", "program": "dft", "known_error": "In our tests on 54 crystals with direct gaps over 1.2 eV, it missed the refractive index measured below the gap by 3% on average, while Abbe numbers were about a quarter too high, and absorption near the edge was often only half the measured."}, "notes": ["The onsets share the error of HSE06's gap. In our tests on 150 semiconductors to which it gave 1 to 4 eV, HSE06 missed the measured gap by 0.3 eV on average, and was up to about 1 eV too narrow in ionic ones."], "caution": "Some of these results are doubtful; see the notes after them.", "structure": {"cell": {"a": 4.954, "c": 25.551}, "sites": [["Ba", "2a", 0, 0, 0], ["Ba", "4e", 0, 0, 0.1814], ["Hf", "4e", 0, 0, 0.4002], ["S", "2b", 0, 0, 0.5], ["S", "4e", 0, 0, 0.3024], ["S", "8g", 0, 0.5, 0.0958]], "relaxed_in": "r²SCAN+rVV10", "starting_structure": "a calculated one from the Alexandria database"}, "values": {"refractive_index_at_long_wavelengths": 2.57, "electronic_permittivity": 6.6, "refractive_index_at_589_nm": 2.84, "refractive_index_at_589_nm_by_polarisation": {"across c": 2.85, "along c": 2.83}, "birefringence_at_long_wavelengths": 0.018, "birefringence_at_589_nm": 0.025, "abbe_number": null, "onset_of_direct_absorption_at_1_per_μm_eV": 1.87, "onset_above_band_gap_eV": 0.37, "onset_of_direct_absorption_at_10_per_μm_eV": 2.73, "direct_absorption_at_589_nm_per_μm": 1.0, "efficiency_of_an_ideal_solar_cell_0.5_μm_thick_by_direct_absorption_percent": 16.2}, "ground_state": {"method": "r²SCAN+rVV10", "program": "dft", "energy_above_hull_meV_per_atom": 5, "magnetic_order": "none"}, "notes_on_the_results": {"notes": ["Every transition is moved up by 0.50 eV, which makes the least direct gap 1.82 eV, as in HSE06. The band gap in HSE06 is 1.50 eV, and without phonons nothing is absorbed between the two.", "The transition across r²SCAN+rVV10's least direct gap, at Γ, is weak: its Kane energy 2|p|²/m is 0.75 eV, as a mean over polarisations (1.1 across c and 0.00 along c). That is summed over the 3 transitions within about 0.03 eV of the lowest. The first transition at that point whose mean Kane energy is 1 eV or more lies 0.58 eV higher.", "Some polarisation reaches 1 per μm at 1.85 eV, and at 2.52 eV all of them do, a spread of 0.67 eV. By axis, it is first reached at 1.85 eV across c and 2.52 eV along c. In between, the strongest absorption falls back to 1.3 per μm, at 2.35 eV.", "Up to 9 eV, the mean ε₂, smoothed by 0.1 eV, has peaks of 6.8 at 3.5 eV, 7.7 at 4.4 eV and 6.6 at 7.1 eV.", "Light of 589 nm lies above the direct gap, so the index there is the real part of a complex one, which we haven't tested and which can change fast with the wavelength. The mean index rises by 0.3229 from 656 to 486 nm, for an Abbe number of 5.7, which doesn't count, since the crystal absorbs at or near those wavelengths.", "Sunlight (AM1.5G) offers 29.0 mA/cm² above the band gap of 1.50 eV, of which a film 500 nm thick on a mirror, with no reflection at its front, absorbs 14.8 by direct transitions. With only the radiative loss of a perfect absorber with that gap, a film's efficiency would be 16.2%. With so indirect a gap a real film also absorbs with a phonon's help, as silicon does, and could be far more efficient.", "Spin–orbit coupling, which is left out, narrows the least direct gap by 0.10 eV, and may move the onsets by as much.", "The remaining notes are on the crystal's structure and ground state.", "At its size, the gap in r²SCAN+rVV10 is typically 20 to 40% too narrow, by our tests, and can be under half the real one."]}, "run_times": {"this_property": ["HSE06 single point with band energies (12 atoms, 64 k-points, bands at 3 k-points): 34 s on 16 vCPUs (AMD EPYC).", "r²SCAN+rVV10 single point with independent-particle optics, 2 runs (12 atoms, 64 k-points): 41 s (1 k-point for the optics, 44 empty bands) and 5.4 min (82 empty bands, k·p interpolation between the k-points) on 4 vCPUs (AMD EPYC).", "Together these used 33 vCPU-minutes."]}}